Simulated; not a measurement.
{"formula": "LuNbO4", "space_group": "C2/m", "property": "elastic stiffness", "method": {"name": "r²SCAN, from the stresses under strains of about 1% with the atoms relaxed, at 0 K", "program": "dft", "known_error": "In our tests of r²SCAN on semiconductors and insulators without moments, the bulk modulus was typically 6% from the measured one (167 crystals), and the shear modulus 4%, mostly too high (57)."}, "notes": ["The constants are the independent ones, in Voigt's notation, with x along a and y in the plane of a and b.", "The first three moduli are a polycrystal's, as Hill's means of Reuss's and Voigt's bounds, and they give the sound speeds and the Debye temperature. The hydrostatic bulk modulus is a single crystal's, in the limit of zero pressure. The minimum conductivity is Cahill's estimate of what vibrations alone would carry in the same solid fully disordered, at high temperature, and isn't the crystal's.", "An elastically stable crystal can still have unstable vibrations.", "The remaining notes are on the crystal's structure and ground state.", "In a wide-gap oxide of Ti, V, Nb, Ta, Mo or W, the gap in r²SCAN is typically 0 to 15% below the measured edge of absorption, by our tests."], "caution": "Some of these results are doubtful; see the notes after them.", "values": {"bulk_modulus_GPa": 152, "shear_modulus_GPa": 40.3, "young_modulus_GPa": 111, "poisson_ratio": 0.38, "elastically_stable": true, "elastic_constants_GPa": {"C11": 248, "C12": 116, "C13": 98.2, "C22": 242, "C23": 82.7, "C33": 291, "C44": 15.3, "C55": 29.8, "C66": 36.6, "C15": 2.6, "C25": 0.5, "C35": 15.3, "C46": 3.8}, "density_g_per_cm3": 6.21, "hydrostatic_bulk_modulus_GPa": 151, "bulk_modulus_bounds_GPa": [151, 153], "shear_modulus_bounds_GPa": [32.1, 48.6], "universal_anisotropy_index": 2.6, "bulk_over_shear_modulus": 3.77, "young_moduli_along_x_y_z_GPa": [179, 183, 238], "linear_compressibilities_along_x_y_z_per_TPa": [2.09, 2.41, 2.12], "longitudinal_sound_speed_km_per_s": 5.75, "transverse_sound_speed_km_per_s": 2.55, "mean_sound_speed_km_per_s": 2.88, "debye_temperature_K": 349, "minimum_lattice_thermal_conductivity_W_per_m_K": 1.0}, "structure": {"cell": {"a": 13.281, "b": 3.954, "c": 7.047, "beta": 106.57}, "sites": [["Lu", "4i", 0.1962, 0, 0.2915], ["Nb", "4i", 0.0987, 0, 0.7102], ["O", "4i", 0.0496, 0, 0.3675], ["O", "4i", 0.1332, 0, 0.9779], ["O", "4i", 0.243, 0, 0.6415], ["O", "4i", 0.3753, 0, 0.3069]], "relaxed_in": "r²SCAN", "starting_structure": "a calculated one from the Materials Project"}, "ground_state": {"method": "r²SCAN", "program": "dft", "energy_above_hull_meV_per_atom": 85, "magnetic_order": "none"}, "notes_on_the_results": {"notes": ["The crystal is so anisotropic that its polycrystal's shear modulus, and what follows from that, is only a rough guide.", "The remaining notes are on the crystal's structure and ground state.", "The crystal lies 85 meV per atom above another structure of this formula, one from the Materials Project in space group C2/c."]}, "run_times": {"this_property": ["r²SCAN relaxation in a fixed cell for the elastic constants, 9 runs (12 atoms, 108 k-points): from 10 s (4 steps) to 36 s (7 steps) on 16 vCPUs (AMD EPYC), summing to 3.0 min."]}}